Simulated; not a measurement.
{"formula": "BaCaRh2Si2", "space_group": "P4mm", "property": "plasma frequency and Fermi velocity", "method": {"name": "r²SCAN+rVV10", "program": "The DFT code and BoltzTraP2 26.3.1", "known_error": "In our tests on 28 metals, its plasma frequencies missed the measured ones by 13% in the median and were mostly too high, most of all in the magnets Fe and FeSn, at 1.7 and 2.6 times the measured."}, "notes": ["BoltzTraP2 interpolated the bands from 147 irreducible k-points. The sums over the Fermi surface are at 300 K, without spin–orbit coupling. The plasma frequency is Drude's, unscreened. All electrons are taken to have one mean free path λ, which isn't calculated. Correlations that make electrons heavier are left out.", "These are the figures of the magnetic order that is given, and can change much with that order."], "caution": "The crystal's structure or ground state is in some doubt; see the notes after the results.", "values": {"plasma_frequency_eV": 2.9, "rms_fermi_velocity_1e5_m_per_s": 4.08, "resistivity_times_mean_free_path_1e-16_ohm_m2": 25.5, "lowest_plasma_frequency_eV": 2.86, "highest_plasma_frequency_eV": 2.92, "resistivity_times_mean_free_path_along_best_axis_1e-16_ohm_m2": 24.8, "resistivity_times_mean_free_path_along_worst_axis_1e-16_ohm_m2": 27.2, "spin_polarisation_of_current_percent": -13}, "structure": {"cell": {"a": 4.074, "c": 8.543}, "sites": [["Ba", "1a", 0, 0, 0], ["Ca", "1b", 0.5, 0.5, 0.3808], ["Rh", "2c", 0.5, 0, 0.656], ["Si", "1a", 0, 0, 0.51], ["Si", "1b", 0.5, 0.5, 0.7982]], "relaxed_in": "r²SCAN+rVV10", "starting_structure": "a calculated one from the Open Quantum Materials Database"}, "ground_state": {"method": "r²SCAN+rVV10", "program": "dft", "energy_above_hull_meV_per_atom": 23, "magnetic_order": "ferromagnetic", "kind_of_order_is_decided_in_this_method": false}, "notes_on_the_results": {"notes": ["The plasma frequency is 2.92 eV in the ab plane and 2.86 along c, with a root mean square of 2.90.", "The resistivity times λ is 24.8 × 10⁻¹⁶ Ω m² in the ab plane and 27.2 along c, with a harmonic mean of 25.5.", "The mean plasma frequency is 1.91 eV for the majority spin and 2.18 eV for the minority spin, which add in squares. In these sums the two spins have 0.15 and 0.30 states per eV and atom, with root-mean-square velocities of 4.65 and 3.76 × 10⁵ m/s. With one relaxation time, the current's spin polarisation is 13%, in favour of the minority spin.", "The remaining notes are on the crystal's structure and ground state.", "The magnetic order is undecided, since no order with opposed spins was tried. DFT often gives a metal weak moments that the real one lacks, so this one's may not be real."]}, "run_times": {"this_property": ["r²SCAN+rVV10 single point with band energies, 3 runs (6 atoms, 576 k-points, spin-polarised): from 22 s (bands at 147 k-points) to 38 s (bands at 65 k-points) on 16 vCPUs, summing to 95 s.", "BoltzTraP2, band interpolation and Boltzmann transport, 2 runs (6 atoms, 9 bands): 4 s (65 irreducible k-points) and 5 s (147 irreducible k-points) on 4 vCPUs (AMD EPYC).", "Together these used 26 vCPU-minutes."]}}